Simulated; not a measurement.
{"formula": "MgAgCd2", "space_group": "Pmmn", "property": "relaxed structure and formation energy", "method": {"name": "r²SCAN", "program": "dft", "known_error": "On alloys and other crystals with few anions or none in our tests, it missed measured formation enthalpies by 0.05 eV per atom and volumes by 1.5% on average. Its competing phases and elements may have used any of our builds. Put on one zero, their energies agreed within 0.13 meV per atom in nine of ten, but about one magnetic run in fifty ended in another state."}, "notes": ["A learned potential took the relaxation's first steps, and DFT finished it. No distortion of lower symmetry was looked for, except any that an order of spins or orbitals brings, so the crystal may be unstable against one.", "The hull is built from a list of measured and predicted phases of these elements, in the same method. Most of those were relaxed by a learned potential and then loosely by DFT, which in a few left the potential's cell as it was.", "In our tests the cohesive energies of 22 transition metals missed by 0.4 eV per atom on average, and a compound carries its elements' errors in proportion.", "The states at the Fermi level are averaged over about 0.1 eV.", "The formation energy is relative to hcp Mg, fcc Ag and hcp Cd."], "structure": {"origin_choice": 2, "cell": {"a": 4.838, "b": 6.052, "c": 5.307}, "sites": [["Mg", "2a", 0.25, 0.25, 0.1468], ["Ag", "2b", 0.25, 0.75, 0.1651], ["Cd", "4e", 0.25, 0.5015, 0.6644]], "relaxed_in": "r²SCAN", "before_relaxation": {"source": "a guess, made by putting other elements into another crystal's structure, and relaxing or resizing it with learned potentials", "space_group": "Pmmn", "origin_choice": 2, "cell": {"a": 4.834, "b": 6.029, "c": 5.307}, "sites": [["Mg", "2a", 0.25, 0.25, 0.145], ["Ag", "2b", 0.25, 0.75, 0.1695], ["Cd", "4e", 0.25, 0.502, 0.6645]]}}, "values": {"formation_energy_eV_per_atom": -0.119, "energy_above_hull_meV_per_atom": 0, "cohesive_energy_eV_per_atom": 1.8, "band_gap_eV": 0.0, "states_at_fermi_level_per_eV_per_atom": 0.26, "unenhanced_sommerfeld_coefficient_mJ_per_K2_per_mol_of_atoms": 0.61, "density_g_per_cm3": 7.63, "volume_Å3_per_atom": 19.43, "magnetic_order": "none", "dimensions_of_bonding": 3, "is_polar": false, "nearest_neighbours_Å": {"Mg–Ag": 2.93, "Mg–Cd": 2.98}, "neighbours": {"Mg": "4 Ag (2 at 2.93 and 2 at 3.03 Å) and 8 Cd (2 at 2.98, 4 at 3.02 and 2 at 3.14 Å) [anticuboctahedron]", "Ag": "4 Mg (2 at 2.93 and 2 at 3.03 Å) and 8 Cd (4 at 3.00 and 4 at 3.05 Å) [anticuboctahedron]", "Cd": "4 Mg (1 at 2.98, 2 at 3.02 and 1 at 3.14 Å), 4 Cd (2 at 2.98, 1 at 3.01 and 1 at 3.04 Å) and 4 Ag (2 at 3.00 and 2 at 3.05 Å) [anticuboctahedron]"}, "lowest_mixture_of_other_formulas": [{"formula": "MgAgCd", "space_group": "I4mm", "share_of_atoms": 0.75, "formation_energy_eV_per_atom": -0.14, "structure_is_from": "Alexandria"}, {"formula": "Cd", "share_of_atoms": 0.25}], "energy_above_that_mixture_meV_per_atom": -14}, "notes_on_the_results": {"notes": ["Learned potentials relaxed some other structures of this formula and put them higher, and DFT didn't calculate them, so one may still be lower. The nearest is in space group Pmm2, and is estimated to lie about 30 meV per atom higher.", "The relaxed crystal is itself among the listed phases, one built by analogy with a form of AgAuCd₂.", "No lower state came from starting with parallel spins."]}, "run_times": {"relaxation_and_ground_state": ["The learned potential PET-MAD, first guess at the structure, which DFT may not use (8 atoms): 10 s on 4 vCPUs (AMD EPYC).", "r²SCAN single point, 5 runs (8 atoms): from 12 s (200 k-points, light settings) to 31 s (560 k-points) on 4 vCPUs (Intel Xeon), summing to 98 s.", "r²SCAN relaxation, 2 runs (8 atoms, 5 steps): 8 s (252 k-points) and 14 s (560 k-points) on 16 vCPUs (Intel Xeon).", "r²SCAN single point with band energies (8 atoms, 300 k-points, bands at 255 k-points): 32 s on 16 vCPUs (Intel Xeon).", "Together these used 22 vCPU-minutes."]}}